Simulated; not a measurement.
{"formula": "NiCoCl4", "space_group": "P2/m", "property": "band gap", "method": {"name": "HSE06, without phonons or spin–orbit coupling", "program": "dft", "known_error": "In our tests on 44 magnetic insulators of 3d metals, HSE06 missed the measured gap, mostly an edge of absorption, by 0.7 eV on average, and was usually too wide."}, "notes": ["Whether the gap is direct is judged in the zone of the magnetic cell, which is twice as large as the crystal's primitive cell and folds its bands.", "Excitations within a partly filled d shell can absorb light far below this gap.", "The remaining notes are on the crystal's structure and ground state.", "r²SCAN+U+rVV10 can choose the wrong magnetic order, or give one to a crystal that really has none."], "values": {"band_gap_eV": 4.15, "gap_type": "indirect, but nearly direct", "least_direct_gap_eV": 4.17, "sizes_of_the_largest_moments_within_atomic_spheres_μB": {"Co": 2.68, "Ni": 1.68, "Cl": 0.13}}, "structure": {"cell": {"a": 6.092, "b": 3.507, "c": 6.09, "beta": 109.51}, "sites": [["Ni", "1a", 0, 0, 0], ["Co", "1e", 0.5, 0.5, 0], ["Cl", "2m", 0.2513, 0, 0.7682], ["Cl", "2n", 0.2396, 0.5, 0.2313]], "relaxed_in": "r²SCAN+U+rVV10 (U = 2.4 eV on Ni and 2.3 eV on Co)", "starting_structure": "a calculated one from the Alexandria database"}, "ground_state": {"method": "r²SCAN+U+rVV10", "program": "dft", "energy_above_hull_meV_per_atom": 2, "band_gap_eV": 3.1, "magnetic_order": "antiferromagnetic"}, "run_times": {"this_property": ["HSE06 single point with band energies (12 atoms, 30 k-points, bands at 10 k-points, spin-polarised): 44 s on 16 vCPUs (Intel Xeon)."]}}